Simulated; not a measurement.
{"formula": "Rb2HgMnCl6", "space_group": "Fm-3m", "property": "magnetic ground state among collinear orders", "method": {"name": "r²SCAN+U+rVV10 (U = 1.7 eV on Mn)", "program": "dft", "known_error": "On oxides and halides with a U in our tests, it told rightly whether a magnet has a net moment or is an antiferromagnet in 158 of 184, missed measured ordered moments by 0.3 μB on average, and gave an order to 10 of 11 that really have none. Its competing phases and elements may have used any of our builds. Put on one zero, their energies agreed within 0.13 meV per atom in nine of ten, but about one magnetic run in fifty ended in another state."}, "notes": ["The moments are spins alone, and a site's is that within a sphere whose radius is about 0.4 of its atom's shortest bond.", "The values with spin–orbit coupling rest on a further run, with no atom moved and the spins started along c. All the others leave it out.", "In our tests on five chlorides and bromides, the gap in r²SCAN with a U was up to 1.5 eV too narrow."], "caution": "Some of these results are doubtful; see the notes after them.", "structure": {"cell": {"a": 10.274}, "sites": [["Rb", "8c", 0.25, 0.25, 0.25], ["Hg", "4a", 0, 0, 0], ["Mn", "4b", 0.5, 0.5, 0.5], ["Cl", "24e", 0.2565, 0, 0]], "relaxed_in": "r²SCAN+U+rVV10 (U = 1.7 eV on Mn)", "starting_structure": "a calculated one from the Alexandria database"}, "values": {"magnetic_order": "antiferromagnetic", "kind_of_order_is_decided_in_this_method": true, "net_moment_μB_per_formula_unit": 0.0, "site_moments_μB": {"Mn": [4.42, -4.42]}, "with_spin_orbit": {"sizes_of_spin_moments_μB": {"Mn": 4.42}}, "without_it_on_the_same_k_points": {"sizes_of_spin_moments_μB": {"Mn": 4.43}}, "list_of_orders": [{"order": "the ground state's order (spins opposed in 2/3 of the Mn–Mn pairs at 7.27 Å)", "energy_meV_per_magnetic_atom": -25}, {"order": "spins opposed in half of the Mn–Mn pairs at 7.27 Å", "energy_meV_per_magnetic_atom": -17.0}, {"order": "parallel spins", "energy_meV_per_magnetic_atom": 0}]}, "ground_state": {"method": "r²SCAN+U+rVV10", "program": "dft", "energy_above_hull_meV_per_atom": 24}, "notes_on_the_results": {"notes": ["By their coarse meshes of k-points, the list's energies can be several meV off.", "Spins are opposed in 2/3 of the Mn–Mn pairs at 7.27 Å and in none at 10.27 Å. The spins form alternating (100) layers, 5.1 Å apart. With its spins parallel, the net moment is 5.00 μB per formula unit, which counts the spin outside the spheres too.", "This is the lowest state found from three collinear starts. The list's distances and energies, per Mn, are from rougher runs with fewer k-points, on the structure relaxed from parallel spins. With the full k-points, and relaxed only where that promised a gain, this state lies 24 meV per Mn below parallel spins. Relaxing this order promised next to no gain, so its structure is the one to which the parallel start relaxed."]}}